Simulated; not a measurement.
{"material": "amorphous SiO₂/largely crystalline HfO₂ with an oxide layer of 50% Tb and 50% Zr", "family": "dipole layers between amorphous silica and largely crystalline hafnia", "design": {"dopant": "Zr", "codopant": "Tb", "share": 50}, "added_cations_1e14_per_cm2": {"Tb": 3.63, "Zr": 3.63}, "method": "Learned potentials made this structure. NEP89 quenched the two films, and PET-MAD relaxed them, and then, with every mass set to 25 u, melted the middle of the stack at 5000 K, held it at 3200 K for 4.5 ps, cooled it to 1400 K in 9 ps and then to 100 K, and relaxed it. r²SCAN in our DFT code at 500 eV (PAW, Γ point, dipole correction) then relaxed it for up to 12 steps, towards 0.12 eV/Å. Atoms tagged 0 stayed where the potentials put them, and those tagged 2 moved as one body. The undoped stacks' and crystalline oxides' values were calculated beforehand in our DFT code, with the same PAW files. A threshold shift is the vacuum step of a blank, which is the same stack with a layer of HfO₂, less this stack's. The learned potential is poor for open 4f shells, so it melted Y in place of Tb, and only the DFT relaxation tells the two apart. There Tb is trivalent, with its 4f electrons held in the core, so their levels are left out of the gap.", "check_against_measurements": "This method missed its check: for six elements, differences between mean shifts were 0.32 V off, where 0.25 was allowed and predicting no change gives 0.44. That supports a large change's direction, and not its size. The other quantities are unchecked. No measured shift was compared for Tb. No measured shift was compared for Zr.", "limits": "There is no silicon channel, gate metal or fixed charge, and the layer was put at the interface by hand. The potentials have no explicit long-range electrostatics. PET-MAD's energies favour large dipoles more than r²SCAN's do, so it probably exaggerates differences between layers. The slab's free faces can set its gap. The melt's height is fixed by an assumed volume for each oxide, which the added thickness mostly repeats.", "note": "This is one small glass. Its step scatters from glass to glass by 0.6 to 1.2 V, depending on the layer, so only the mean of many is a prediction. A state's shares are as our DFT code divides it among the atoms, and another division would give other shares.", "caution": "Some of these results are doubtful; see the notes after them.", "zero_of_the_shifts": "The blank only adds HfO₂ to HfO₂, which should shift nothing, yet its vacuum step lies 0.26 ± 0.05 V from that of the stack with no layer, for an unknown cause. So the zero of these shifts is unsure by about that much, and those from the blank were mostly more negative than the measured ones.", "threshold_shift_of_all_cells_V": {"mean": -0.348, "standard_error": 0.06, "cells": 125, "mean_from_the_stack_with_no_layer": -0.085}, "r2SCAN": {"vacuum_step_hafnia_less_silica_eV": -0.629, "slab_gap_eV": 3.466, "highest_filled_state_shares": {"Si": 0.0, "O": 0.94, "Hf": 0.06, "Tb": 0.0, "Zr": 0.0}, "lowest_empty_state_shares": {"Si": 0.0, "O": 0.5, "Hf": 0.49, "Tb": 0.01, "Zr": 0.0}, "threshold_shift_V": -0.532, "largest_force_left_eV_per_angstrom": 0.081, "dopants": {"Tb": {"effective_coordination_number": 5.6, "oxygen_bond_angstrom": 2.308, "share_of_its_oxygens_on_Si": 0.29, "share_of_its_oxygens_on_Hf": 0.67}, "Zr": {"effective_coordination_number": 4.82, "oxygen_bond_angstrom": 2.051, "share_of_its_oxygens_on_Si": 0.5, "share_of_its_oxygens_on_Hf": 0.4}}, "Si_O_Si_bridges": 42, "oxygens_on_one_Si": 12, "O_O_bonds": 0}, "structure_from_the_learned_potentials": {"cell_angstrom": [10.5, 10.5, 30.0], "elements": "Si Si O O Si O Si O Si Si O O O O O O Si O O Si O O Si O O O O O Si O O O O Si O O Si Si O O Si O Si Si O O Si Si O O O O O O Si O O O O O O O Si O O Si O Si Si O O Si O O O O O O Hf O Hf O O O Hf O O O O O O O Hf O O Hf O O O Hf O Hf Hf Hf Hf O Hf O Hf Hf O Hf O O O O O Hf O O Hf Hf O O Hf Hf O O O O O O O O O Hf Hf O O O Hf O Hf Hf O Tb Tb Zr O Zr O O O O Tb O O Zr O O O Tb O O O Zr", "tags": "0101000011100001110111100100111111100110000111000101011000111001111011102221111221112111112212221111212212212112212121122121211112111222112111121111111111111111111111", "positions_angstrom": [[4.026, 0.804, 6.38], [8.892, 1.152, 14.757], [7.85, 9.579, 5.534], [8.129, 6.22, 10.095], [6.425, 9.243, 6.291], [7.815, 1.216, 8.747], [9.622, 6.257, 6.209], [5.628, 2.714, 9.027], [4.922, 8.21, 11.075], [2.691, 2.744, 10.827], [2.157, 6.065, 12.249], [0.784, 2.546, 5.689], [5.471, 4.987, 5.74], [0.204, 5.222, 5.508], [9.85, 6.064, 7.827], [5.986, 7.706, 9.955], [6.922, 2.121, 9.765], [1.776, 10.057, 9.873], [6.724, 6.075, 7.801], [6.663, 6.346, 9.398], [10.303, 4.257, 9.822], [3.619, 3.98, 10.408], [10.474, 3.997, 11.409], [9.876, 7.841, 5.862], [8.093, 5.905, 5.699], [4.768, 9.841, 11.05], [2.8, 4.302, 5.628], [1.184, 4.244, 7.701], [8.555, 6.228, 11.656], [6.28, 1.475, 11.191], [1.529, 6.203, 9.514], [2.227, 2.019, 9.469], [7.5, 5.37, 12.549], [4.77, 4.075, 9.293], [5.723, 5.17, 9.968], [3.598, 0.368, 7.913], [8.024, 10.09, 8.657], [2.096, 6.899, 10.88], [5.35, 7.789, 12.592], [4.524, 2.376, 6.224], [1.084, 0.961, 5.992], [5.212, 10.276, 5.907], [9.383, 9.387, 6.103], [8.59, 9.314, 11.619], [9.508, 3.209, 12.389], [3.63, 1.736, 11.698], [1.238, 4.073, 6.089], [2.177, 0.593, 8.702], [4.113, 4.438, 7.881], [0.651, 8.398, 14.143], [6.049, 7.687, 5.893], [3.525, 7.57, 10.571], [2.629, 0.649, 5.511], [8.039, 9.414, 10.098], [4.927, 0.739, 11.836], [6.734, 9.429, 7.893], [9.28, 9.691, 7.709], [1.032, 0.646, 7.58], [7.779, 3.266, 10.438], [1.446, 3.341, 11.666], [1.003, 8.054, 11.254], [10.432, 10.447, 5.41], [4.257, 4.004, 6.323], [7.602, 9.878, 12.706], [10.09, 5.59, 11.947], [1.033, 9.663, 11.256], [9.997, 10.118, 11.445], [0.467, 5.274, 8.721], [1.108, 9.968, 14.09], [8.817, 7.751, 12.095], [1.752, 10.24, 12.594], [6.55, 6.152, 6.206], [5.507, 9.878, 23.778], [7.972, 8.459, 22.435], [2.957, 10.002, 23.891], [1.831, 9.522, 17.868], [1.934, 5.483, 14.84], [0.311, 1.202, 21.93], [4.146, 1.01, 20.415], [10.48, 10.03, 23.934], [9.808, 1.455, 23.581], [9.109, 3.701, 19.478], [0.295, 8.347, 21.918], [6.921, 6.743, 17.964], [9.576, 4.793, 23.448], [5.059, 9.863, 15.965], [4.071, 4.579, 18.017], [7.363, 6.862, 20.449], [3.988, 2.953, 20.569], [0.26, 4.926, 21.806], [3.068, 6.659, 23.819], [7.997, 4.607, 22.264], [3.3, 8.895, 16.381], [0.572, 3.118, 23.728], [8.441, 6.485, 23.909], [6.728, 10.063, 22.208], [9.41, 7.999, 16.607], [4.012, 7.288, 15.299], [5.384, 5.167, 21.776], [7.855, 5.388, 19.188], [5.536, 1.403, 21.972], [2.618, 8.16, 19.298], [4.212, 8.342, 23.329], [1.902, 3.114, 22.202], [8.416, 6.339, 16.313], [2.724, 8.368, 21.915], [1.613, 10.065, 22.285], [4.912, 4.575, 15.608], [4.264, 1.155, 23.582], [4.33, 4.801, 20.044], [1.553, 4.906, 17.36], [9.634, 8.134, 23.486], [0.381, 6.545, 23.79], [1.615, 6.468, 19.982], [2.802, 4.907, 21.974], [7.678, 4.318, 17.08], [5.789, 1.846, 24.59], [0.59, 4.646, 19.125], [7.047, 9.428, 18.108], [8.659, 3.065, 24.29], [6.938, 6.434, 22.391], [5.764, 3.648, 17.324], [8.047, 0.975, 22.86], [1.454, 3.087, 20.123], [4.331, 5.042, 23.483], [3.212, 5.66, 16.427], [2.71, 7.25, 17.498], [9.67, 0.579, 18.316], [5.516, 8.305, 21.662], [3.488, 3.119, 23.652], [4.316, 6.922, 19.725], [6.158, 4.246, 19.335], [6.897, 1.858, 18.051], [5.56, 6.871, 23.765], [2.742, 1.25, 22.06], [1.695, 6.569, 22.221], [8.76, 9.656, 17.261], [5.847, 10.254, 20.175], [6.02, 4.398, 24.27], [4.412, 9.052, 18.314], [5.53, 0.354, 17.632], [2.266, 10.142, 15.179], [5.941, 8.115, 19.452], [6.849, 2.912, 23.35], [2.413, 10.19, 20.261], [6.309, 9.193, 14.235], [0.701, 3.724, 15.673], [8.854, 2.511, 17.896], [3.89, 1.224, 18.453], [7.443, 3.21, 12.425], [8.047, 10.475, 15.59], [10.306, 0.452, 14.307], [7.822, 1.813, 13.778], [5.058, 0.632, 13.443], [1.393, 1.052, 18.65], [2.567, 2.795, 14.906], [0.389, 2.845, 17.74], [0.709, 6.496, 13.685], [7.045, 7.07, 14.983], [9.785, 5.556, 14.967], [5.543, 3.657, 13.222], [5.545, 5.91, 13.865], [5.229, 1.995, 16.225], [9.316, 2.32, 15.812], [9.554, 5.841, 18.21], [4.394, 2.471, 14.474]]}, "structure_after_r2SCAN": {"cell_angstrom": [10.5, 10.5, 30.0], "elements": "Si Si O O Si O Si O Si Si O O O O O O Si O O Si O O Si O O O O O Si O O O O Si O O Si Si O O Si O Si Si O O Si Si O O O O O O Si O O O O O O O Si O O Si O Si Si O O Si O O O O O O Hf O Hf O O O Hf O O O O O O O Hf O O Hf O O O Hf O Hf Hf Hf Hf O Hf O Hf Hf O Hf O O O O O Hf O O Hf Hf O O Hf Hf O O O O O O O O O Hf Hf O O O Hf O Hf Hf O Tb Tb Zr O Zr O O O O Tb O O Zr O O O Tb O O O Zr", "tags": "0101000011100001110111100100111111100110000111000101011000111001111011102221111221112111112212221111212212212112212121122121211112111222112111121111111111111111111111", "positions_angstrom": [[4.026, 0.804, 6.38], [9.082, 1.121, 14.734], [7.85, 9.579, 5.534], [8.172, 6.186, 10.096], [6.425, 9.243, 6.291], [7.815, 1.216, 8.747], [9.622, 6.257, 6.209], [5.628, 2.714, 9.027], [5.0, 8.19, 11.048], [2.734, 2.716, 10.828], [2.26, 5.968, 12.168], [0.784, 2.546, 5.689], [5.471, 4.987, 5.74], [0.204, 5.222, 5.508], [9.85, 6.064, 7.827], [6.055, 7.708, 9.914], [6.936, 2.132, 9.754], [1.846, 9.987, 9.82], [6.724, 6.075, 7.801], [6.707, 6.328, 9.398], [10.345, 4.246, 9.822], [3.624, 3.968, 10.383], [10.547, 3.981, 11.4], [9.876, 7.841, 5.862], [8.093, 5.905, 5.699], [4.818, 9.815, 11.029], [2.8, 4.302, 5.628], [1.184, 4.244, 7.701], [8.649, 6.207, 11.648], [6.343, 1.436, 11.16], [1.566, 6.197, 9.468], [2.195, 1.998, 9.494], [7.632, 5.322, 12.548], [4.786, 4.08, 9.288], [5.734, 5.178, 9.969], [3.598, 0.368, 7.913], [8.024, 10.09, 8.657], [2.181, 6.849, 10.834], [5.489, 7.773, 12.542], [4.524, 2.376, 6.224], [1.084, 0.961, 5.992], [5.212, 10.276, 5.907], [9.383, 9.387, 6.103], [8.689, 9.311, 11.588], [9.581, 3.143, 12.325], [3.704, 1.706, 11.645], [1.238, 4.073, 6.089], [2.177, 0.593, 8.702], [4.113, 4.438, 7.881], [0.821, 8.347, 14.105], [6.049, 7.687, 5.893], [3.607, 7.533, 10.548], [2.629, 0.649, 5.511], [8.08, 9.413, 10.093], [4.993, 0.712, 11.81], [6.734, 9.429, 7.893], [9.28, 9.691, 7.709], [1.032, 0.646, 7.58], [7.797, 3.282, 10.413], [1.507, 3.316, 11.689], [1.095, 7.995, 11.245], [10.432, 10.447, 5.41], [4.257, 4.004, 6.323], [7.769, 9.941, 12.696], [10.179, 5.566, 11.939], [1.132, 9.603, 11.216], [10.106, 10.078, 11.382], [0.467, 5.274, 8.721], [1.282, 9.911, 14.036], [8.872, 7.742, 12.062], [1.892, 10.178, 12.527], [6.55, 6.152, 6.206], [5.901, 9.905, 23.692], [8.367, 8.486, 22.349], [3.351, 10.029, 23.805], [2.147, 9.517, 17.81], [2.205, 5.493, 14.797], [0.701, 1.238, 21.838], [4.522, 1.034, 20.338], [10.874, 10.056, 23.848], [10.203, 1.482, 23.495], [9.416, 3.684, 19.456], [0.684, 8.367, 21.828], [7.2, 6.695, 17.895], [9.97, 4.82, 23.362], [5.288, 9.875, 15.901], [4.374, 4.576, 17.982], [7.736, 6.891, 20.356], [4.359, 2.968, 20.527], [0.651, 4.946, 21.716], [3.462, 6.686, 23.733], [8.391, 4.634, 22.178], [3.559, 8.884, 16.318], [0.966, 3.145, 23.642], [8.836, 6.512, 23.823], [7.122, 10.09, 22.122], [9.675, 7.957, 16.537], [4.304, 7.275, 15.241], [5.78, 5.185, 21.689], [8.165, 5.36, 19.148], [5.931, 1.43, 21.886], [2.962, 8.174, 19.239], [4.606, 8.368, 23.243], [2.296, 3.141, 22.116], [8.658, 6.305, 16.261], [3.119, 8.395, 21.829], [2.007, 10.092, 22.199], [5.181, 4.528, 15.584], [4.658, 1.182, 23.496], [4.647, 4.824, 19.995], [1.854, 4.907, 17.315], [10.028, 8.161, 23.4], [0.776, 6.572, 23.704], [1.977, 6.466, 19.917], [3.196, 4.934, 21.888], [7.989, 4.287, 17.03], [6.184, 1.872, 24.504], [0.895, 4.652, 19.084], [7.382, 9.386, 18.014], [9.053, 3.092, 24.204], [7.332, 6.46, 22.305], [6.064, 3.633, 17.284], [8.442, 1.002, 22.774], [1.846, 3.123, 20.044], [4.725, 5.069, 23.397], [3.493, 5.639, 16.395], [3.026, 7.242, 17.454], [10.004, 0.554, 18.262], [5.904, 8.342, 21.577], [3.882, 3.146, 23.566], [4.656, 6.934, 19.678], [6.471, 4.242, 19.27], [7.2, 1.849, 18.026], [5.954, 6.898, 23.68], [3.136, 1.277, 21.974], [2.089, 6.596, 22.135], [9.095, 9.632, 17.192], [6.202, 10.279, 20.065], [6.414, 4.425, 24.184], [4.736, 9.042, 18.244], [5.857, 0.331, 17.566], [2.458, 10.089, 15.106], [6.281, 8.105, 19.37], [7.243, 2.939, 23.264], [2.775, 10.217, 20.188], [6.506, 9.126, 14.208], [0.954, 3.709, 15.651], [9.15, 2.474, 17.881], [4.229, 1.23, 18.383], [7.538, 3.157, 12.407], [8.263, 10.426, 15.562], [10.475, 0.394, 14.235], [7.963, 1.842, 13.847], [5.176, 0.614, 13.407], [1.737, 1.085, 18.598], [2.822, 2.763, 14.958], [0.673, 2.87, 17.724], [0.911, 6.441, 13.667], [7.291, 7.02, 14.925], [10.028, 5.486, 14.93], [5.658, 3.627, 13.161], [5.722, 5.889, 13.831], [5.558, 1.974, 16.184], [9.603, 2.233, 15.804], [9.851, 5.815, 18.154], [4.636, 2.432, 14.486]]}, "notes_on_the_results": {"known_limit": "Where our DFT code holds a lanthanide's 4f shell in the core, it uses pslibrary's PAW files with an added f projector. That projector was set by agreement with VASP, so a repeat in VASP isn't wholly independent. "}, "run_times": ["melt and quench of 2 cells with the learned potential PET-MAD, 64 runs (166 atoms): 2,493 to 5,575 s each on 4 vCPUs (AMD EPYC, Intel Xeon).", "r²SCAN relaxation in our DFT code, 127 runs (166 atoms): 112 to 939 s each on 16 vCPUs (AMD EPYC, Intel Xeon).", "HSE06 single point in our DFT code, 4 runs (166 atoms): 434 to 899 s each on 16 vCPUs (AMD EPYC, Intel Xeon)."]}